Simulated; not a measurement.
{"reaction": "[WO₃(OH)]⁻ + C₂H₅NO₂ ⇌ [WO₂(C₂H₄NO₂)(OH)₂]⁻", "what": "Exchange of hydroxide, oxide or water for C₂H₅NO₂, to give W(VI) with 1 × acetohydroxamate, at a net charge of −1", "ligand": {"name": "acetohydroxamate", "as_a_neutral_molecule": "C₂H₅NO₂", "SMILES_without_its_movable_protons,_and_with_its_donors_numbered": "CC(=[O:1])[N-:3][O-:2]"}, "about": "An equilibrium in water at 25 °C and infinite dilution, of the sort that decides what wet etches, cleans and polishes dissolve and keep in solution. A complex here has one central atom, and is given in its lowest form found, with whatever number of bound waters that has. Ions and ligands are crossed to fill series, so many of these species would really precipitate, polymerise or react further, or form too slowly to be seen, and none of that is considered.", "series": ["Exchange of hydroxide, oxide or water for C₂H₅NO₂, to give M(VI) with 1 × acetohydroxamate, at a net charge of −1", "Exchange of hydroxide, oxide or water for L, with a charge of 0, to give W(VI) with 1 × L, at a net charge of −1", "Exchange of hydroxide, oxide or water for C₂H₅NO₂, to give W(VI) with n × acetohydroxamate, at a net charge of −1", "Exchange of hydroxide, oxide or water for C₂H₅NO₂, to give W(VI) with 1 × acetohydroxamate, at a net charge of q"], "method": {"solvent": "There are two models of the water, both inside a continuum. The fuller one gives each solute 12 explicit outer waters, beyond any that are bound to its centre. The other has no outer waters. The continuum has no hydrogen bonds, and hydrates small or highly charged ions too weakly, so without outer waters a reaction that neutralises charge is often too favourable by many powers of ten.", "structures": "The learned potential OrbMol-v2, with a cheap continuum and corrections from DFT, searched the number of bound waters, the donors, the protons' places, the shape and the conformation. The lowest forms were then relaxed in B3LYP-D4 by PySCF, in C-PCM water with SMD's radii, with def2-SVP on H to F, def2-TZVP on heavier atoms (less the main groups' f functions), and diffuse functions on N, chalcogens and halogens. They were ranked by their free energy in ωB97M-V, the main method, less 8 kJ/mol for each bound water, which is our estimate of its gain from outer waters. The lowest was given outer waters, as were any close second and any likely form with one or two more bound waters, which may last only among outer ones. The lowest of those was then taken, by that method and the potential's vibrations, or by DFT's own where those were in doubt. It's used in every method. The model with no outer waters uses the form from which that cluster was begun, which needn't be its own lowest. Except under its clusters, a species is described below as it is with no outer waters.", "outer_waters": "The learned potential searched about 250 arrangements of the outer waters on that form, and B3LYP-D4 relaxed the whole of the likeliest cluster in which the solute keeps its protons and ligands. Its vibrations are from one-sided differences of DFT's forces, less the potential's estimate of their anharmonic error. A solute X has the chemical potential of X(H₂O)₁₂, less that of (H₂O)₁₂ at a twelfth of the liquid's concentration. One minimum so stands for the liquid's many arrangements. Bound waters may come off as it relaxes, which leaves more than 12 outer ones, and those further ones are subtracted at water's own chemical potential. The solute's conformation isn't searched again among the waters, so it may keep an inner hydrogen bond that they would really open. A free ligand, or an ion with only water's ligands, usually has the mean of two or three independent searches. Any CCSD(T) value with outer waters is ωB97M-V's, plus what CCSD(T) changes in the reaction without them, in which each proton is for this counted as H₃O⁺ less H₂O. There is none if a species has another form among the waters.", "free_energies": "All methods share the terms for nuclear motion: a rigid rotor with B3LYP-D4's unscaled harmonic vibrations, from differences of its forces, with Grimme's free-rotor entropy for modes under about 100 cm⁻¹. Small imaginary wavenumbers, which waters' nearly free turns often give, count as real. The terms include the spin's multiplicity and the symmetry number, which for a complex and its clusters is that of its donors on the nearest ideal polyhedron, halved if it's chiral and its ligand isn't. A linear complex has the whole molecule's, if that is larger. Other forms, conformers and orbital degeneracy aren't counted. Solutes are at 1 mol/L, and water is the pure liquid.", "stand_ins": "So it searched again, with a closed-shell element standing in for the centre, for the forms and outer waters of [WO₃(OH)]⁻, and for the forms and outer waters of [WO₂(C₂H₄NO₂)(OH)₂]⁻. DFT relaxed both results with the real element, and the second was taken if it was clearly lower or a new form.", "energies": "Final energies are single points by PySCF, in the def2-TZVPD basis with density fitting, in SMD's continuum of water at 25 °C, with SMD18's radii for Br and I and at least 2 Å for each metal. Elements past Kr have def2's scalar-relativistic core potentials, and there is no other relativity, no spin–orbit coupling and no counterpoise correction. The second continuum is C-PCM, with 1.2 times the van der Waals radii (1.32 Å for H, and at least 2.4 Å for metals) and no surface tensions. The values in a vacuum are on the same structures. There most ions with two or more negative charges don't bind their last electrons, which only the basis holds in. CCSD(T) is a composite estimate of its basis limit in a vacuum, with ωB97M-V's solvation energy added: Hartree–Fock in quadruple zeta, MP2's correlation extrapolated from triple and quadruple zeta (both by PySCF), and Psi4's DLPNO-CCSD(T) less its local MP2 in triple zeta, with its normal cut-offs, but for a tight one on pairs and looser ones on triples. The bases are jun-cc-pV(n+d)Z for H, B to F and Al to Cl, cc-pwCVnZ for the d block, and aug-cc-pwCVnZ less its highest diffuse shell for the heavier p block, with core potentials from Cu on. The d block's outer cores and the heavier p block's d shells are correlated, and other cores are frozen. On 14 small reactions of ours, the local approximation was 0.014 eV (0.6% of their mean size) from canonical CCSD(T) on average, and at most 0.04 eV (3%), and bound every complex a little too weakly. The local approximation can err more for a metal's oxo ions than for other species. On seven such reactions it was within 0.04 eV of canonical CCSD(T) for four, and off by 1.0, 2.2 and 2.3 powers of ten for the rest, the last being for HMnO₄'s pKa with no outer waters, which it puts at −2.0 against the canonical −4.3 (about 50% off).", "water": "With outer waters, a water molecule's chemical potential is the step from (H₂O)₁₂ to (H₂O)₁₃, by the means of about 16 searches of each. Without them, it's that of one molecule in the continuum, at 55.34 mol/L.", "properties": "Charges, spins and Wiberg's bond orders are of ωB97M-V's orbitals in SMD, in intrinsic atomic orbitals that are built on the free atoms' Hartree–Fock orbitals. The frontier levels are that calculation's too, where the lowest empty one is often a diffuse state, and the dipole is about the centre of mass.", "tests": "Of 464 species that were searched again with twice the starts, 13 came out over 14 kJ/mol lower with outer waters, which is 2.5 powers of ten in a constant, and 13 as much higher. The largest fall was 25 kJ/mol. Of 925 searches of outer waters on ions that had several, 1 ended over 25 kJ/mol above their middle one, or the lower of two. Such a stray is left out, but wouldn't be noticed in a complex with a ligand, which nearly always has only one. In 189 reactions with no outer waters, ωB97M-V/def2-QZVPPD was 2.9 kJ/mol from the main method on average (4.2% of their free energies' mean size). In 189 reactions with no outer waters, ωB97M-V by Psi4 was 0.9 kJ/mol from the main method on average (1.3% of their free energies' mean size).", "runs": "The runs below include those on rival forms, whose warnings needn't apply to the forms that are used."}, "results": [{"model": "with 12 outer waters", "equation": "[WO₃(OH)]⁻ + C₂H₅NO₂ ⇌ [WO₂(C₂H₄NO₂)(OH)₂]⁻", "known_error": "We found too few measured constants of this sort to check it. As a rough guide, this is the check of our binding constants. Against 553 binding constants that were measured, or follow from measured constants, ωB97M-V's values with 12 outer waters were 2.5 powers of ten off on average (50% of their mean size), with a mean error of +1.8.", "scatter": "Independent searches of one solute's outer waters scatter by about 6 kJ/mol, which here is a standard deviation of about 1.4 in the value.", "log₁₀ K of exchange": {"ωB97M-V": 5.4, "PBE0-D3(BJ)": 2.6, "r²SCAN-D4": 5.6, "CCSD(T)": 4.9}, "agreement": "The 4 methods agree in sign, and span 3.0, or 56% of ωB97M-V's value. They share the structures and the model of the water, whose errors aren't in that spread."}, {"model": "with no outer waters", "equation": "[WO₃(OH)]⁻ + C₂H₅NO₂ ⇌ [WO₂(C₂H₄NO₂)(OH)₂]⁻", "known_error": "We found too few measured constants of this sort to check it. As a rough guide, this is the check of our binding constants. Against 553 binding constants that were measured, or follow from measured constants, ωB97M-V's values with no outer waters were 9.3 powers of ten off on average (185% of their mean size), with a mean error of +9.3.", "log₁₀ K of exchange": {"ωB97M-V": 3.5, "PBE0-D3(BJ)": 2.0, "r²SCAN-D4": 4.2, "LC-ωPBE-D3(BJ)": 3.5, "CCSD(T)": 3.0}, "agreement": "The 5 methods agree in sign, and span 2.2, or 63% of ωB97M-V's value. They share the structures and the model of the water, whose errors aren't in that spread.", "in_another_continuum": {"ωB97M-V in C-PCM": 5.4}}], "free_energy's_parts_kJ_per_mol": {"ωB97M-V energy in a vacuum": -67.1, "ωB97M-V SMD solvation": -7.5, "B3LYP-D4 nuclear motion, with spin and symmetry": 54.8, "total with no outer waters": -19.8, "ωB97M-V change to the model with outer waters": -11.2, "total with 12 outer waters": -31.0}, "species": [{"species": "[WO₃(OH)]⁻", "spin": "singlet", "coordination_number": 4, "shape": "tetrahedral", "bonds_to_the_centre": [{"donor": "O", "B3LYP-D4_lengths_Å": [1.763, 1.764, 1.764], "ωB97M-V_bond_orders": [1.48, 1.46, 1.46]}, {"donor": "OH", "B3LYP-D4_lengths_Å": [1.92], "ωB97M-V_bond_orders": [0.77]}], "ωB97M-V_charges_e": {"W": 2.06, "O, on average": -0.88, "OH": -0.44}, "most_positive_proton": {"on": "O", "ωB97M-V_charge_e": 0.421, "B3LYP-D4_bond_length_Å": 0.972}, "ωB97M-V_levels_eV": {"highest filled": -10.281, "lowest empty": 0.87}, "ωB97M-V_dipole_D": 5.67, "ωB97M-V_SMD_solvation_energy_kJ_per_mol": -296.2, "CCSD_T1_diagnostic": 0.0234, "B3LYP-D4_zero_point_energy_kJ_per_mol": 54.7, "symmetry_number": 3, "searched": {"relaxations by the learned potential": 528, "constitutions ranked by DFT": 26, "forms that DFT began to relax": 17}, "other_forms": [{"form": "[WO₂(OH)₃]⁻", "spin": "singlet", "shape": "trigonal bipyramidal", "donors": {"O": 2, "OH": 3}, "free_energy_above_it_with_no_outer_waters_kJ_per_mol": {"ωB97M-V": 18.7, "PBE0-D3(BJ)": 23.8, "r²SCAN-D4": 16.5, "LC-ωPBE-D3(BJ)": 19.2}}, {"form": "[WO₂(OH)₃(H₂O)]⁻", "spin": "singlet", "shape": "octahedral", "donors": {"O": 2, "OH": 3, "H₂O": 1}, "free_energy_above_it_with_no_outer_waters_kJ_per_mol": {"ωB97M-V": 30.1, "PBE0-D3(BJ)": 40.4, "r²SCAN-D4": 26.9, "LC-ωPBE-D3(BJ)": 34.2}}], "forms_compared_with_outer_waters": {"about": "Each is from its own search, and as DFT left it. Their free energies are by ωB97M-V and the learned potential's vibrations, and are unsure by about 10 kJ/mol. ", "forms": [{"form": "[WO₃(OH)]⁻", "spin": "singlet", "shape": "tetrahedral", "donors": {"O": 3, "OH": 1}, "free_energy_kJ_per_mol": 0}, {"form": "[WO₂(OH)₃(H₂O)]⁻", "spin": "singlet", "shape": "octahedral", "donors": {"O": 2, "OH": 3, "H₂O": 1}, "free_energy_kJ_per_mol": 12}]}, "its_clusters_with_outer_waters": [{"hydrogen_bonds_given_to_the_outer_waters": 1, "hydrogen_bonds_taken_from_them": 6, "ωB97M-V_charge_on_them_e": -0.22, "B3LYP-D4_bonds_to_the_centre_Å": {"O": [1.767, 1.769, 1.77], "OH": [1.892]}, "ωB97M-V_chemical_potential_less_that_with_no_outer_waters_kJ_per_mol": 5.7}, {"hydrogen_bonds_given_to_the_outer_waters": 1, "hydrogen_bonds_taken_from_them": 7, "ωB97M-V_charge_on_them_e": -0.25, "B3LYP-D4_bonds_to_the_centre_Å": {"O": [1.768, 1.771, 1.773], "OH": [1.878]}, "ωB97M-V_chemical_potential_less_that_with_no_outer_waters_kJ_per_mol": -3.4}]}, {"species": "C₂H₅NO₂", "spin": "singlet", "the_ligands'_movable_protons_are_on": {"amide N": 1, "O on N": 1}, "most_positive_proton": {"on": "O", "ωB97M-V_charge_e": 0.414, "B3LYP-D4_bond_length_Å": 0.982}, "ωB97M-V_most_negative_donor's_charge_e": -0.68, "ωB97M-V_levels_eV": {"highest filled": -9.437, "lowest empty": 1.103}, "ωB97M-V_dipole_D": 4.94, "ωB97M-V_SMD_solvation_energy_kJ_per_mol": -39.8, "CCSD_T1_diagnostic": 0.0153, "B3LYP-D4_zero_point_energy_kJ_per_mol": 201.1, "symmetry_number": 1, "searched": {"relaxations by the learned potential": 132, "constitutions ranked by DFT": 3, "forms that DFT began to relax": 4}, "its_clusters_with_outer_waters": [{"hydrogen_bonds_given_to_the_outer_waters": 2, "hydrogen_bonds_taken_from_them": 3, "ωB97M-V_charge_on_them_e": -0.04, "ωB97M-V_chemical_potential_less_that_with_no_outer_waters_kJ_per_mol": 6.0}, {"hydrogen_bonds_given_to_the_outer_waters": 2, "hydrogen_bonds_taken_from_them": 3, "ωB97M-V_charge_on_them_e": 0.0, "ωB97M-V_chemical_potential_less_that_with_no_outer_waters_kJ_per_mol": 9.5}, {"hydrogen_bonds_given_to_the_outer_waters": 2, "hydrogen_bonds_taken_from_them": 3, "ωB97M-V_charge_on_them_e": -0.02, "ωB97M-V_chemical_potential_less_that_with_no_outer_waters_kJ_per_mol": 3.8}]}, {"species": "[WO₂(C₂H₄NO₂)(OH)₂]⁻", "spin": "singlet", "coordination_number": 6, "shape": "distorted octahedral", "opposite_each_other": ["O and O on N of C₂H₄NO₂", "O and carbonyl O of C₂H₄NO₂", "OH and OH"], "bonds_to_the_centre": [{"donor": "O on N of C₂H₄NO₂", "B3LYP-D4_lengths_Å": [2.139], "ωB97M-V_bond_orders": [0.41]}, {"donor": "carbonyl O of C₂H₄NO₂", "B3LYP-D4_lengths_Å": [2.3], "ωB97M-V_bond_orders": [0.25]}, {"donor": "O", "B3LYP-D4_lengths_Å": [1.75, 1.751], "ωB97M-V_bond_orders": [1.6, 1.57]}, {"donor": "OH", "B3LYP-D4_lengths_Å": [1.979, 1.98], "ωB97M-V_bond_orders": [0.69, 0.68]}], "ωB97M-V_charges_e": {"W": 2.04, "C₂H₄NO₂": -0.49, "O, on average": -0.78, "OH, on average": -0.5}, "the_ligands'_movable_protons_are_on": {"amide N": 1}, "most_positive_proton": {"on": "O", "ωB97M-V_charge_e": 0.394, "B3LYP-D4_bond_length_Å": 0.969}, "ωB97M-V_levels_eV": {"highest filled": -8.912, "lowest empty": 0.953}, "ωB97M-V_dipole_D": 14.76, "ωB97M-V_SMD_solvation_energy_kJ_per_mol": -343.6, "CCSD_T1_diagnostic": 0.0216, "B3LYP-D4_zero_point_energy_kJ_per_mol": 263.0, "symmetry_number": 1, "searched": {"relaxations by the learned potential": 352, "constitutions ranked by DFT": 64, "forms that DFT began to relax": 18}, "other_forms": [{"form": "[WO₃(C₂H₄NO₂)]⁻", "spin": "singlet", "shape": "trigonal bipyramidal", "donors": {"carbonyl O of C₂H₄NO₂": 1, "O on N of C₂H₄NO₂": 1, "O": 3}, "the_ligands'_movable_protons_are_on": {"amide N": 1}, "free_energy_above_it_with_no_outer_waters_kJ_per_mol": {"ωB97M-V": 3.8, "PBE0-D3(BJ)": -3.6, "r²SCAN-D4": 3.4, "LC-ωPBE-D3(BJ)": 2.5}}, {"form": "[WO₂(C₂H₃NO₂)(OH)]⁻", "spin": "singlet", "shape": "trigonal bipyramidal", "donors": {"carbonyl O of C₂H₃NO₂": 1, "O on N of C₂H₃NO₂": 1, "O": 2, "OH": 1}, "free_energy_above_it_with_no_outer_waters_kJ_per_mol": {"ωB97M-V": 8.5, "PBE0-D3(BJ)": 7.0, "r²SCAN-D4": 12.3, "LC-ωPBE-D3(BJ)": 13.8}}], "B3LYP-D4_harmonic_wavenumbers_cm⁻¹": "66 109 123 162 168 195 222 231 259 264 278 302 317 343 347 422 498 516 528 571 641 681 736 754 860 933 998 1029 1039 1141 1328 1371 1415 1431 1563 1619 3047 3132 3158 3571 3802 3803", "B3LYP-D4_atoms_Å": "W 0.000 0.000 0.000; C -2.542 3.645 -0.821; C -1.905 2.355 -0.422; O -0.706 2.067 -0.721; N -2.604 1.469 0.268; O -2.022 0.299 0.629; H -2.517 3.731 -1.919; H -3.581 3.714 -0.471; H -1.956 4.477 -0.403; O 1.560 0.293 -0.738; O 0.071 -1.589 0.733; O -0.844 -0.517 -1.715; O 0.427 1.071 1.608; H -3.573 1.605 0.556; H -1.793 -0.707 -1.673; H -0.294 1.171 2.248", "its_clusters_with_outer_waters": [{"hydrogen_bonds_given_to_the_outer_waters": 2, "hydrogen_bonds_taken_from_them": 6, "ωB97M-V_charge_on_them_e": -0.22, "B3LYP-D4_bonds_to_the_centre_Å": {"O on N of C₂H₄NO₂": [2.175], "carbonyl O of C₂H₄NO₂": [2.281], "O": [1.754, 1.766], "OH": [1.935, 1.96]}, "ωB97M-V_chemical_potential_less_that_with_no_outer_waters_kJ_per_mol": -3.5}], "the_first_cluster's_B3LYP-D4_atoms_Å": "W 0.000 0.000 0.000; C -2.648 3.282 -1.610; C -2.000 2.045 -1.088; O -0.755 1.994 -0.811; N -2.720 0.961 -0.893; O -2.131 -0.157 -0.406; H -2.156 3.574 -2.550; H -3.721 3.134 -1.785; H -2.499 4.095 -0.883; O 1.626 0.646 0.128; O 0.076 -1.683 0.527; O 0.129 -0.364 -1.922; O -0.613 0.791 1.657; H -3.718 0.901 -1.094; H -0.466 -1.069 -2.298; H -1.565 0.834 1.925; O -0.861 -2.481 2.998; H -0.498 -2.214 2.121; H -0.729 -3.440 3.038; O -3.764 -0.927 -3.357; H -3.409 -0.109 -3.790; H -4.325 -1.342 -4.030; O -1.510 -3.728 -0.550; H -2.392 -3.376 -0.300; H -0.891 -3.085 -0.139; O -2.694 1.285 -4.555; H -1.725 1.359 -4.342; H -3.088 2.108 -4.231; O -1.407 -2.321 -2.971; H -2.289 -1.893 -3.087; H -1.493 -2.898 -2.177; O 3.097 1.997 -1.783; H 2.652 1.496 -1.062; H 2.411 2.645 -2.058; O -3.535 -1.778 2.836; H -2.595 -2.066 2.935; H -3.753 -2.008 1.905; O 3.359 0.232 -3.881; H 3.283 0.862 -3.122; H 4.292 -0.028 -3.891; O -0.034 1.362 -4.019; H 0.065 0.751 -3.245; H 0.259 2.227 -3.669; O -3.182 0.909 2.561; H -3.781 1.203 1.859; H -3.376 -0.058 2.678; O -3.774 -2.229 0.109; H -3.234 -1.433 -0.135; H -4.554 -2.207 -0.466; O 0.861 3.529 -2.414; H 0.272 3.122 -1.737; H 0.716 4.485 -2.358"}], "run_times": ["a search by a learned potential (OrbMol-v2, with a cheap continuum), with single points by B3LYP-D4 in C-PCM water in PySCF, 3 runs (3 to 15 atoms): 18 to 55 s each on 8 vCPUs (AMD EPYC, Intel Xeon).", "relaxation of the likeliest forms by B3LYP-D4 in C-PCM water, in PySCF, 3 runs (3 to 10 atoms): 17 to 151 s each on 4 vCPUs (AMD EPYC).", "a search by a learned potential (OrbMol-v2, with a cheap continuum), with single points and forces by B3LYP-D4 in C-PCM water in PySCF, 2 runs (15 to 22 atoms): 215 to 561 s each on 8 vCPUs (AMD EPYC, Intel Xeon).", "relaxation of the likeliest forms by B3LYP-D4 in C-PCM water, in PySCF, 5 runs (12 to 19 atoms): 144 to 506 s each on 8 vCPUs (AMD EPYC, Intel Xeon).", "a search by a learned potential (OrbMol-v2, with a cheap continuum and a closed-shell stand-in for the centre), with single points by B3LYP-D4 in C-PCM water in PySCF (15 atoms): 76 s on 8 vCPUs (AMD EPYC).", "a search by a learned potential (OrbMol-v2, with a cheap continuum and a closed-shell stand-in for the centre), with single points and forces by B3LYP-D4 in C-PCM water in PySCF, 2 runs (15 to 22 atoms): 191 to 668 s each on 8 vCPUs (AMD EPYC).", "vibrations by B3LYP-D4 in C-PCM water, in PySCF, 5 runs (3 to 12 atoms): 5 to 345 s each on 4 vCPUs (AMD EPYC).", "def2-TZVPD single points in PySCF, in four functionals in SMD water, and in ωB97M-V also in C-PCM and a vacuum, 15 runs (3 to 19 atoms): 11 to 788 s each on 4 vCPUs (AMD EPYC, Intel Xeon).", "a search for forms with more bound waters by a learned potential (OrbMol-v2, with a cheap continuum), with single points by B3LYP-D4 in C-PCM water in PySCF, 2 runs (15 to 19 atoms): 35 to 52 s each on 8 vCPUs (AMD EPYC).", "a search of outer waters by a learned potential (OrbMol-v2, with a cheap continuum), 8 runs (42 to 52 atoms): 516 to 1,373 s each on 32 vCPUs (AMD EPYC, Intel Xeon).", "relaxation with outer waters by B3LYP-D4 in C-PCM water, in PySCF, 13 runs (42 to 52 atoms): 311 to 1,959 s each on 16 vCPUs (AMD EPYC, Intel Xeon).", "a search of outer waters by a learned potential (OrbMol-v2, with a cheap continuum), with a closed-shell stand-in for the centre, 5 runs (42 to 52 atoms): 504 to 1,258 s each on 32 vCPUs (AMD EPYC, Intel Xeon).", "def2-TZVPD single points in PySCF, in three functionals in SMD water, 7 runs (42 to 48 atoms): 573 to 1,186 s each on 16 vCPUs (AMD EPYC, Intel Xeon).", "vibrations with outer waters by B3LYP-D4 in C-PCM water, in PySCF, 7 runs (42 to 52 atoms): 1,559 to 3,574 s each on 32 vCPUs (AMD EPYC).", "vibrations by B3LYP-D4 in C-PCM water, in PySCF, 3 runs (13 to 16 atoms): 165 to 277 s each on 16 vCPUs (AMD EPYC, Intel Xeon).", "def2-TZVPD single points in PySCF, in three functionals in SMD water (52 atoms): 1,242 s on 32 vCPUs (AMD EPYC)."]}